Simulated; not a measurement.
{"formula": "Sc3MgAg4", "space_group": "P4/mmm", "property": "plasma frequency and Fermi velocity", "method": {"name": "r²SCAN", "program": "The DFT code and BoltzTraP2 26.3.1", "known_error": "In our tests on 28 metals, its plasma frequencies missed the measured ones by 13% in the median and were mostly too high, most of all in the magnets Fe and FeSn, at 1.7 and 2.6 times the measured."}, "notes": ["BoltzTraP2 interpolated the bands from 840 irreducible k-points. The sums over the Fermi surface are at 300 K, without spin–orbit coupling. The plasma frequency is Drude's, unscreened. All electrons are taken to have one mean free path λ, which isn't calculated. Correlations that make electrons heavier are left out."], "values": {"plasma_frequency_eV": 4.79, "rms_fermi_velocity_1e5_m_per_s": 5.03, "resistivity_times_mean_free_path_1e-16_ohm_m2": 11.7, "lowest_plasma_frequency_eV": 4.69, "highest_plasma_frequency_eV": 4.83, "resistivity_times_mean_free_path_along_best_axis_1e-16_ohm_m2": 11.5, "resistivity_times_mean_free_path_along_worst_axis_1e-16_ohm_m2": 12.0}, "structure": {"cell": {"a": 3.39, "c": 13.579}, "sites": [["Sc", "1a", 0, 0, 0], ["Sc", "2g", 0, 0, 0.2537], ["Mg", "1b", 0, 0, 0.5], ["Ag", "2h", 0.5, 0.5, 0.128], ["Ag", "2h", 0.5, 0.5, 0.3783]], "relaxed_in": "r²SCAN", "starting_structure": "a calculated one from the Alexandria database"}, "ground_state": {"method": "r²SCAN", "program": "dft", "energy_above_hull_meV_per_atom": 12, "magnetic_order": "none"}, "notes_on_the_results": {"notes": ["The plasma frequency is 4.83 eV in the ab plane and 4.69 along c, with a root mean square of 4.79. On their own k-mesh, these sums have 0.68 states per eV and atom at the Fermi level.", "The resistivity times λ is 11.5 × 10⁻¹⁶ Ω m² in the ab plane and 12.0 along c, with a harmonic mean of 11.7."]}, "run_times": {"this_property": ["r²SCAN single point with band energies, 2 runs (8 atoms, 256 k-points): 16 s (bands at 63 k-points) and 20 s (bands at 144 k-points) on 4 vCPUs (AMD EPYC).", "r²SCAN single point with band energies, 5 runs (8 atoms, 256 k-points): from 9 s (bands at 330 k-points) to 17 s (bands at 840 k-points) on 16 vCPUs (AMD EPYC), summing to 63 s.", "BoltzTraP2, band interpolation and Boltzmann transport, 4 runs (8 atoms, 7 bands): from 13 s (63 irreducible k-points) to 17 s (840 irreducible k-points) on 4 vCPUs (AMD EPYC), summing to 60 s.", "Together these used 23 vCPU-minutes."]}}